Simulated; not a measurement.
{"formula": "ScTl", "space_group": "P4/mmm", "property": "plasma frequency and Fermi velocity", "method": {"name": "r²SCAN", "program": "The DFT code and BoltzTraP2 26.3.1", "known_error": "In our tests on 28 metals, its plasma frequencies missed the measured ones by 13% in the median and were mostly too high, most of all in the magnets Fe and FeSn, at 1.7 and 2.6 times the measured."}, "notes": ["BoltzTraP2 interpolated the bands from 528 irreducible k-points. The sums over the Fermi surface are at 300 K, without spin–orbit coupling. The plasma frequency is Drude's, unscreened. All electrons are taken to have one mean free path λ, which isn't calculated. Correlations that make electrons heavier are left out.", "These are the figures of the magnetic order that is given, and can change much with that order.", "The remaining notes are on the crystal's structure and ground state.", "r²SCAN can give a metal moments that are too large, or that the real one lacks, and can choose the wrong order."], "caution": "The crystal's structure or ground state is in some doubt; see the notes after the results.", "structure": {"cell": {"a": 3.266, "c": 4.298}, "sites": [["Sc", "1a", 0, 0, 0], ["Tl", "1d", 0.5, 0.5, 0.5]], "relaxed_in": "r²SCAN", "starting_structure": "a calculated one, made by putting other elements into a structure from the Materials Project or the Crystallography Open Database and relaxing it with the learned potential PET-OMat"}, "values": {"plasma_frequency_eV": 4.48, "rms_fermi_velocity_1e5_m_per_s": 5.48, "resistivity_times_mean_free_path_1e-16_ohm_m2": 15.7, "lowest_plasma_frequency_eV": 3.9, "highest_plasma_frequency_eV": 4.75, "resistivity_times_mean_free_path_along_best_axis_1e-16_ohm_m2": 13.8, "resistivity_times_mean_free_path_along_worst_axis_1e-16_ohm_m2": 21.5}, "ground_state": {"method": "r²SCAN", "program": "dft", "energy_above_hull_meV_per_atom": 0, "magnetic_order": "antiferromagnetic", "kind_of_order_is_decided_in_this_method": false}, "notes_on_the_results": {"notes": ["The plasma frequency is 4.75 eV in the ab plane and 3.90 along c, with a root mean square of 4.48. On their own k-mesh, these sums have 0.59 states per eV and atom at the Fermi level.", "The resistivity times λ is 13.8 × 10⁻¹⁶ Ω m² in the ab plane and 21.5 along c, with a harmonic mean of 15.7.", "The remaining notes are on the crystal's structure and ground state.", "Learned potentials relaxed some other structures of this formula and put them higher, and DFT didn't calculate them, so one may still be lower.", "The magnetic order is undecided, since the lowest states are too close to rank with confidence."]}, "run_times": {"this_property": ["r²SCAN single point with band energies, 5 runs (4 atoms, 2,304 k-points, spin-polarised): from 20 s (bands at 90 k-points) to 48 s (bands at 528 k-points) on 4 vCPUs, summing to 2.8 min.", "BoltzTraP2, band interpolation and Boltzmann transport, 3 runs (4 atoms, 10 bands): from 18 s (216 irreducible k-points) to 20 s (90 irreducible k-points) on 4 vCPUs (Intel Xeon), summing to 57 s.", "Together these used 15 vCPU-minutes."]}}